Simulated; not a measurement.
{"formula": "ScRu2RhC", "space_group": "P4/mmm", "property": "Mössbauer parameters", "of": {"nucleus": "99Ru"}, "method": {"name": "r²SCAN", "program": "dft", "known_error": "In our tests its isomer shifts missed 11 measured ones by 0.06 mm/s on average, of a range of 1.9."}, "notes": ["The parameters are for atoms at rest. Velocities are for the γ ray of 89.4 keV. The coupling is eQVzz, for the excited level's tabulated quadrupole moment Q of +231 mb (Stone, IAEA, INDC(NDS)-0833, 2021).", "The isomer shift is against Ru metal, from the density at the nucleus by a straight line that is fitted to the measured shifts of 11 sites. Four of those are complex ions, which we calculated in salts of our own choice. We haven't compared this nucleus's calculated couplings with measured ones."], "structure": {"cell": {"a": 4.067, "c": 4.034}, "sites": [["Sc", "1a", 0, 0, 0], ["Ru", "2e", 0, 0.5, 0.5], ["Rh", "1c", 0.5, 0.5, 0], ["C", "1d", 0.5, 0.5, 0.5]], "relaxed_in": "r²SCAN", "starting_structure": "a calculated one from the Alexandria database"}, "values": {"sites": {"Ru": {"isomer_shift_mm_per_s": -0.32, "quadrupole_coupling_mm_per_s": 0.46, "Vzz_1e21_V_per_m2": 5.95, "asymmetry": 0.46, "Vzz_axis": "along c"}}}, "ground_state": {"method": "r²SCAN", "program": "dft", "energy_above_hull_meV_per_atom": 35, "magnetic_order": "none"}, "notes_on_the_results": {"notes": ["By Löwdin's projections, Ru's d orbitals hold 7.30 electrons, and dxy + dx²−y² − (dxz + dyz)/2 − dz² is −0.22, with z along the axis of Vzz. These counts move charge from anions to cations, so they compare only between sites with like neighbours, and to about 0.03 electron. A positive imbalance makes Vzz more positive, but uneven p orbitals, which aren't counted, often outweigh it."]}, "run_times": {"this_property": ["r²SCAN single point with electric field gradients, 2 runs (5 atoms): 15 s (2,662 k-points) and 26 s (5,488 k-points) on 4 vCPUs (AMD EPYC).", "r²SCAN single point (5 atoms, 1,296 k-points): 9 s on 4 vCPUs (AMD EPYC).", "Together these used 3.3 vCPU-minutes."]}}